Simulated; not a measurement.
{"formula": "BaPr2PtO5", "space_group": "P4/mbm", "property": "refractive index and optical absorption", "method": {"name": "r²SCAN by independent particles, moved to HSE06's gap, without excitons, local fields, phonons or spin–orbit coupling", "program": "our DFT code", "known_error": "We have no test with 4f electrons held in the core, and in our tests on 54 other crystals with direct gaps over 1.2 eV, it missed the refractive index measured below the gap by 3% on average."}, "notes": ["If p, d or f levels of Pt form a band edge, spin–orbit coupling mixes them, which can brighten a weak or forbidden transition, though not one that parity forbids, and can shrink the spread between polarisations. The 4f electrons of Pr are held in the core, so every transition from or to them is missing, and the real crystal can absorb light below these onsets.", "If this gap lies between the filled and the empty d levels of Pt, excitations within that shell can absorb light far below it.", "The onsets share the error of HSE06's gap. We have no test on such crystals, and in our tests on nine compounds of Pd, Pt or Ir without moments, none an oxide, fluoride or chloride, HSE06 missed the measured gap by 0.3 eV on average, either way.", "The remaining notes are on the crystal's structure and ground state.", "Pr is calculated as trivalent, with its 4f electrons held in the core, so their moment and levels are left out. Its PAW file is pslibrary's, regenerated with an added f projector that was set by agreement with VASP.", "Pr's filled 4f level can really lie above the anions' bands, and narrow the gap greatly.", "The gap in r²SCAN is usually too narrow, unless a real 4f level lies inside it.", "With spin–orbit coupling a gap in r²SCAN is usually too narrow, so it needn't be nearer the real one than the gap without.", "The ground state's values with spin–orbit coupling are our DFT code's without it, plus the changes that VASP finds in r²SCAN, since our DFT code can't add it with our PAW files that hold 4f electrons in the core."], "caution": "Some of these results are doubtful; see the notes after them.", "structure": {"cell": {"a": 6.841, "c": 5.951}, "sites": [["Ba", "2a", 0, 0, 0], ["Pr", "4h", 0.1731, 0.6731, 0.5], ["Pt", "2d", 0, 0.5, 0], ["O", "2b", 0, 0, 0.5], ["O", "8k", 0.3604, 0.8604, 0.2503]], "relaxed_in": "r²SCAN", "starting_structure": "a calculated one from the Alexandria database"}, "values": {"refractive_index_at_long_wavelengths": 2.22, "electronic_permittivity": 4.93, "refractive_index_at_589_nm": 2.29, "refractive_index_at_589_nm_by_polarisation": {"across c": 2.28, "along c": 2.31}, "birefringence_at_long_wavelengths": 0.03, "birefringence_at_589_nm": 0.038, "abbe_number": 24, "onset_of_direct_absorption_at_1_per_μm_eV": 3.92, "onset_above_band_gap_eV": 0.22, "onset_of_direct_absorption_at_10_per_μm_eV": 4.19, "direct_absorption_at_589_nm_per_μm": 0, "efficiency_of_an_ideal_solar_cell_0.5_μm_thick_by_direct_absorption_percent": 0.1}, "ground_state": {"method": "r²SCAN", "program": "our DFT code", "energy_above_hull_meV_per_atom": 0, "magnetic_order_without_4f_moments": "none"}, "notes_on_the_results": {"notes": ["Every transition is moved up by 0.92 eV, which makes the least direct gap 3.91 eV, as in HSE06. The band gap in HSE06 is 3.70 eV, and without phonons nothing is absorbed between the two.", "The transition across r²SCAN's least direct gap, at M, is weak: its Kane energy 2|p|²/m is 0.72 eV, as a mean over polarisations (0.00 across c and 2.2 along c). Several states lie at each end, and the Kane energy is summed over those at one end. The first transition at that point whose mean Kane energy is 1 eV or more lies 0.13 eV higher.", "Some polarisation reaches 1 per μm at 3.91 eV, and at 4.06 eV all of them do, a spread of 0.14 eV. By axis, it is first reached at 4.06 eV across c and 3.91 eV along c.", "Up to 11 eV, the mean ε₂, smoothed by 0.1 eV, has peaks of 3.9 at 5.7 eV, 6.5 at 6.7 eV and 7.0 at 8.5 eV.", "Spin–orbit coupling, which is left out, narrows the least direct gap by an estimated 0.19 eV, and may move the onsets by as much.", "The remaining notes are on the crystal's structure and ground state.", "The ground state's band edges weren't searched for again with spin–orbit coupling, so its gap with that may be too wide."]}, "run_times": {"this_property": ["Our DFT code, HSE06 single point with band energies (18 atoms, 36 k-points, bands at 6 k-points): 4.0 min on 16 vCPUs (Intel Xeon).", "Our DFT code, r²SCAN single point with independent-particle optics, 2 runs (18 atoms, 54 k-points): 33 s (1 k-point for the optics, 70 empty bands) and 8.2 min (98 empty bands, k·p interpolation between the k-points) on 4 vCPUs (Intel Xeon).", "Together these used 1.7 vCPU-hours."]}}